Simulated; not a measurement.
{"formula": "Ag3Cu2Se4", "space_group": "P-1", "property": "Bader charges", "method": {"name": "r²SCAN, with Bader's analysis of the density", "program": "our DFT code", "known_error": "In our tests on over 100 crystals, our DFT code's and VASP's mean charges of an element differed by 0.01 e in the median, and by about 0.3 e at most, in perchlorates, where our DFT code's match a calculation with all the electrons."}, "notes": ["Sites are numbered by element in the order of the structure's list, and are given only where an element's atoms differ by 0.05 e or more.", "A Bader charge is not an oxidation state: in a salt it's usually smaller, and in an alloy it also counts how the atoms share the space.", "Our own script averages the atoms' charges, and gives any maximum of the density on a bond between two like atoms of a non-metal or metalloid to those atoms.", "Electrons between the atoms, as in an electride, count as an atom's unless the density has a maximum there."], "caution": "The crystal's structure or ground state is in some doubt; see the notes after the results.", "structure": {"cell": {"a": 4.162, "b": 7.133, "c": 7.335, "alpha": 65.82, "beta": 82.84, "gamma": 84.15}, "sites": [["Ag", "1a", 0, 0, 0], ["Ag", "2i", 0.1035, 0.553, 0.6509], ["Cu", "2i", 0.2334, 0.9702, 0.3751], ["Se", "2i", 0.3469, 0.7053, 0.2459], ["Se", "2i", 0.2746, 0.8413, 0.7416]], "relaxed_in": "r²SCAN", "starting_structure": "a calculated one from the Alexandria database"}, "values": {"mean_charges_e": {"Ag": 0.37, "Cu": 0.45, "Se": -0.5}, "charges_of_unlike_sites_e": {"Ag1": 0.41, "Ag2": 0.35}, "mean_basin_volumes_Å3": {"Ag": 20.9, "Cu": 13.2, "Se": 26.9}}, "ground_state": {"method": "r²SCAN", "program": "our DFT code", "energy_above_hull_meV_per_atom": 84, "magnetic_order": "none"}, "notes_on_the_results": {"notes": ["The remaining notes are on the crystal's structure and ground state.", "The crystal's relaxation moved far from the starting structure."]}, "run_times": {"this_property": ["Our DFT code, r²SCAN single point with Bader charges (9 atoms, 490 k-points): 47 s on 16 vCPUs (Intel Xeon)."]}}